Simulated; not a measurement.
{"formula": "SrCu6Sn6", "space_group": "Immm", "property": "optical response and colour of a metal", "method": {"name": "r²SCAN", "program": "dft", "known_error": "In our tests on 21 metals, its reflectance near 633 nm missed the measured one by 4 percentage points in the median, but by 19 to 28 in copper, TiN and AuAl₂, and in an earlier test by 38 in VN."}, "notes": ["The spectrum is that of independent particles, without local fields or spin–orbit coupling. The free electrons' damping isn't calculated, but taken as 0.1 eV. The transitions between bands are smeared by 0.1 eV, and their lifetimes, which would smooth peaks and dips, are left out.", "A reflectance is a flat surface's at normal incidence, and the colour is that of its mirror reflection in daylight. They and ε are means over polarisations. The film is free-standing and has that mean ε, and the sunlight is AM1.5G. The sphere is far smaller than the wavelength, and a value for a range is a mean over photon energy.", "r²SCAN puts the filled d bands of Cu too high, so any transitions from them begin too low, in a true metal by some tenths of an eV.", "The lowest plasmon is taken as the first energy at which ε₁ rises through zero with an ε₂ under 2, or under 5 if that zero is sharp. The strongest peak of energy loss can lie far higher. Over 8 eV ε₁ often grazes zero, so the plasmon can be many eV wide, and another zero could have counted. Its energy hasn't been tested against measurement.", "The remaining notes are on the crystal's structure and ground state.", "r²SCAN puts grey tin, the reference for Sn, about 0.1 eV per atom too far below white tin, the metal (against the real difference in Mehl et al., arXiv:2010.07168). So a metal's formation energy can be about 0.1 eV too high for each Sn atom, as our fit to measured intermetallics also finds, with a wide scatter. That changes its energy above the hull only where elemental Sn is a competing phase."], "structure": {"cell": {"a": 5.618, "b": 9.035, "c": 9.673}, "sites": [["Sr", "2a", 0, 0, 0], ["Cu", "4h", 0, 0.252, 0.5], ["Cu", "8k", 0.25, 0.25, 0.25], ["Sn", "4g", 0, 0.3413, 0], ["Sn", "4i", 0, 0, 0.3389], ["Sn", "4j", 0.5, 0, 0.1721]], "relaxed_in": "r²SCAN", "starting_structure": "a calculated one from the Alexandria database"}, "values": {"unscreened_plasma_energy_of_free_electrons_eV": 4.87, "least_unscreened_plasma_energy_over_polarisations_eV": 4.11, "polarisation_of_plasmon_and_onset": "along a", "lowest_plasmon_eV": 13.63, "interband_onset_eV": null, "reflectance_percent": {"450 nm": 67, "550 nm": 69, "633 nm": 69, "650 nm": 69}, "permittivity_at_633_nm": {"ε1": -14, "ε2": 28}, "interband_ε2": {"0.5 eV": 142, "0.75 eV": 76, "1 eV": 49, "1.25 eV": 46, "1.5 eV": 37, "2 eV": 27, "3 eV": 13, "5 eV": 6.6}, "plasmonic_quality_−ε1/ε2_at_633_nm": 0.48, "colour_CIELAB": {"L*": 87, "a*": -1, "b*": 1, "C*": 1}, "sunlight_absorbed_by_an_opaque_piece_percent": 28, "daylight_through_a_10_nm_film_percent": 16, "width_of_hyperbolic_range_eV": 0.0, "absorption_of_a_small_sphere_in_water_um2_per_um3": {"400 to 700 nm": 12, "700 to 1350 nm": 3.1}, "mean_interband_ε2_from_800_to_2500_nm": 63}, "ground_state": {"method": "r²SCAN", "program": "dft", "energy_above_hull_meV_per_atom": 137, "magnetic_order": "none"}, "notes_on_the_results": {"notes": ["The free electrons' plasma energy is 4.87 eV (5.2 along a, 4.1 along b and 5.2 along c). The plasmon is given for light polarised along a, where the crystal conducts best. With the transitions between bands, the lowest plasmon lies at 13.63 eV, where that polarisation's ε₁ rises through zero and ε₂, with the free electrons' part, is 0.53.", "For light polarised along a, the ε₂ of the transitions between bands is already over 1 at 0.3 eV, the lowest energy that is looked at, so no onset is given. A clear window, in which it stays under 1 just above the plasmon, is looked for only where the plasmon lies under 5 eV.", "At 633 nm, depending on the polarisation, it reflects 69% along a, 66% along b and 72% along c, a contrast of 6 points.", "The absorption of a small sphere of it in water has no strong, clear peak between 0.5 and 5 eV, but rises to 78 μm² per μm³ by 5 eV. The sphere's plasmon needs ε₁ near −3.5 and a small ε₂."]}, "run_times": {"this_property": ["r²SCAN single point with independent-particle optics (13 atoms, 256 k-points, 128-point k-mesh for the optics, 183 bands, k·p interpolation between the k-points): 5.2 min on 4 vCPUs (Intel Xeon)."]}}